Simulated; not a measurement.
{"formula": "HfO2", "space_group": "Pca2_1", "property": "a dopant's or impurity's charge states, levels and formation energy", "of": {"defect": "interstitial B"}, "series": ["Guests between the atoms in HfO2 (Pca2_1)", "B between the atoms in different crystals"], "results": {"r²SCAN": {"method": {"name": "r²SCAN supercell at one k-point, searched from several starting structures in PBEsol, with more supplied afterwards, corrected for its size, and set against HSE06's band edges, with the energies of the states that are stable or nearly so from a larger supercell of 192 atoms", "program": "VASP 6.6.1 for the supercells and the alignment of the band edges, and our DFT code for the host's permittivities, gap in HSE06 and competing phases, with our own scripts for the search, the relaxations and the size correction", "known_error": "As it's run here, against 10 measured levels of interstitials (all in Si or Ge), this method was 0.08 eV off on average, or 7% of the gap (18% at worst), where guessing mid-gap is 27% off. Any that it didn't find in the gap (2) count as at its edge. That passed our mark. The tests of the method as it's run here weren't blind: the calculation, and our rules for which values count, were refined after results on those cases had been seen, though nothing was fitted to them. Formation energies were checked only for 8 interstitial 3d metals in Si, and were 0.43 eV (16%) from measured ones on average, and mostly too low.", "formation_energies": "They are VASP's, all lowered by 0.10 eV, which is our DFT code's difference from it on single points at a charge of +3, each with its own elements. That is because VASP's PAW files here are lighter. At a charge of −3 the shifted energy still lies about 0.13 eV below our DFT code's."}, "values": {"host_band_gap_in_HSE06_eV": 6.08, "stable_charges": [3, 1, -1, -3], "further_charges_may_be_stable": true, "transition_levels": [{"charges": "+3/+1", "above_valence_band_eV": 4.08, "below_conduction_band_eV": 2.01}, {"charges": "+1/-1", "above_valence_band_eV": 4.23, "below_conduction_band_eV": 1.85}, {"charges": "-1/-3", "above_valence_band_eV": 5.04, "below_conduction_band_eV": 1.04}], "formation_energy_with_fermi_level_at_valence_band_top_eV": {"+3": -7.67, "+2": -3.31, "+1": 0.48, "0": 4.85, "-1": 8.95, "-2": 14.18, "-3": 19.04}, "formation_energy_with_fermi_level_in_mid_gap_eV": 1.45, "growth_for_these_energies": {"favours_the_defect": "most", "chemical_potentials_from_elements_at_0_K_eV": {"B": -0.17}, "in_equilibrium_with": ["solid B₆O from the Materials Project", "solid HfB₂ from the Materials Project"]}, "capture_of_a_carrier": {"charge_before": 1, "captures": "hole", "zero_phonon_line_eV": 3.79, "relaxation_energy_eV": 1.51, "mean_phonon_energy_meV": 85, "huang_rhys_factor": null, "classical_barrier_to_nonradiative_capture_eV": 0.87, "emission_peak_if_radiative_eV": 2.28, "emission_width_at_300_K_eV": 0.88}}, "bader_charges": {"method": "Bader's partition of r²SCAN's density in our DFT code, on VASP's structures and spins, in units of e. They are usually much smaller than formal charges.", "by_the_cell's_charge": {"+3": {"guest": 2.4, "nearest_neighbours": [{"element": "O", "count": 4, "mean_charge": -1.51, "in_the_perfect_crystal": -1.37}]}, "+1": {"guest": 1.33, "nearest_neighbours": [{"element": "O", "count": 3, "mean_charge": -1.5, "in_the_perfect_crystal": -1.37}]}, "−1": {"guest": 0.24, "nearest_neighbours": [{"element": "O", "count": 2, "mean_charge": -1.5, "in_the_perfect_crystal": -1.37}]}, "−3": {"guest": -0.74, "nearest_neighbours": [{"element": "O", "count": 1, "mean_charge": -1.46, "in_the_perfect_crystal": -1.36}]}}}, "second_code": {"method": "Our DFT code repeated the stable states in r²SCAN as single points on VASP's structures and spins, with its own PAW files and its own energies of the elements. It then searched each for a lower electronic state, with the spin free and the atoms held. The structures, the band edges, any change in a larger supercell and any hydrogen-like estimate are taken from the first calculation, so those aren't checked.", "levels_above_valence_band": {"(+3/+1)": {"VASP_eV": 4.08, "dft_eV": 4.1, "difference_as_percent_of_the_gap": 0.3}, "(+1/−1)": {"VASP_eV": 4.23, "dft_eV": 4.26, "difference_as_percent_of_the_gap": 0.4}, "(−1/−3)": {"VASP_eV": 5.04, "dft_eV": 5.06, "difference_as_percent_of_the_gap": 0.3}}, "formation_energy_from_the_elements_in_mid_gap": {"VASP_eV": 1.38, "dft_eV": 1.28, "difference_as_percent": -7.0}, "search_by_charge": {"+3": "It found no state more than 0.05 eV lower.", "+1": "It found no state more than 0.05 eV lower.", "−1": "It found no state more than 0.05 eV lower.", "−3": "It found no state more than 0.05 eV lower."}}, "g0w0": {"method": "Our DFT code ran G₀W₀ from r²SCAN, without spin–orbit coupling, on the host's own cell, with a k-mesh of 3×3×3, and on the defect's closed shells, with the supercell's 96 sites and one k-point. A closed shell's quasiparticle gives the level with the atoms held, and our own code corrects that for the cell's size, taking its charge as a point. VASP's energy of the relaxation that follows is added where an electron leaves, and subtracted where one arrives. A level that takes several electrons at once is the mean of its steps. These levels weren't converged in the cell's size or checked against measurements, and a d or f level can depend strongly on the functional from which G₀W₀ starts.", "host's_gap_eV": 6.45, "levels": {"(+3/+1)": {"r²SCAN's_level_as_percent_of_HSE06's_gap": 67, "no_value_in_G₀W₀": "Some of the charge went to a band."}}}}, "HSE06": {"method": {"name": "HSE06 supercell at one k-point, with the atoms relaxed from where r²SCAN left them after a search in PBEsol, and from the structures that were supplied afterwards, and corrected for its size, with r²SCAN's changes of energy in a larger supercell of 192 atoms", "program": "Our DFT code, after the semilocal runs in VASP 6.6.1, with our own scripts for the search, the relaxations and the size correction", "known_error": "As it's run here, against 9 measured levels of interstitials (all in Si or Ge), this method was 0.13 eV off on average, or 12% of the gap (28% at worst), where guessing mid-gap is 26% off. Any that it didn't find in the gap (2) count as at its edge. That missed our pass mark, since it lacked over a fifth of the levels. It gave no value for 1 more. The tests of the method as it's run here weren't blind: the calculation, and our rules for which values count, were refined after results on those cases had been seen, though nothing was fitted to them."}, "values": {"host_band_gap_eV": 6.09, "stable_charges": [3, 1, -1, -3], "further_charges_may_be_stable": true, "transition_levels": [{"charges": "+3/+1", "above_valence_band_eV": 4.23, "below_conduction_band_eV": 1.86}, {"charges": "+1/-1", "above_valence_band_eV": 4.33, "below_conduction_band_eV": 1.76}, {"charges": "-1/-3", "above_valence_band_eV": 5.22, "below_conduction_band_eV": 0.87}]}}, "DD-RSH-CAM": {"method": {"name": "DD-RSH-CAM supercell at one k-point, with the atoms relaxed from where r²SCAN left them after a search in PBEsol, and from the structures that were supplied afterwards, and corrected for its size, with r²SCAN's changes of energy in a larger supercell of 192 atoms", "program": "Our DFT code, after the semilocal runs in VASP 6.6.1, with our own scripts for the search, the relaxations and the size correction", "known_error": "As it's run here, against 9 measured levels of interstitials (all in Si or Ge), this method was 0.23 eV off on average, or 20% of the gap (54% at worst), and mostly too high, where guessing mid-gap is 26% off. Any that it didn't find in the gap (2) count as at its edge. That missed our pass mark, since it lacked over a fifth of the levels. It gave no value for 1 more. The tests of the method as it's run here weren't blind: the calculation, and our rules for which values count, were refined after results on those cases had been seen, though nothing was fitted to them."}, "values": {"host_band_gap_eV": 7.12, "stable_charges": [3, 1, -1, -3], "further_charges_may_be_stable": true, "transition_levels": [{"charges": "+3/+1", "above_valence_band_eV": 4.97, "below_conduction_band_eV": 2.15}, {"charges": "+1/-1", "above_valence_band_eV": 5.04, "below_conduction_band_eV": 2.08}, {"charges": "-1/-3", "above_valence_band_eV": 5.92, "below_conduction_band_eV": 1.2}]}}}, "formation_energy_from_the_elements_in_mid_gap": {"about": "The guest comes from its element at 0 K, and any atom that it replaces returns to its own, so no compound limits their chemical potentials. The Fermi level is in the middle of HSE06's gap, and each method has its own lowest charge there. The elements have r²SCAN's structures and magnetic orders in each method, but for weak moments and moves worth under 0.05 eV, and any change that r²SCAN found in a larger supercell is added in each. Unless it's noted otherwise, the r²SCAN and rev-vdW-DF2 values are VASP's, shifted by our DFT code's difference from it on single points in r²SCAN. The HSE06 value comes from the same code and supercells as its levels, with no dispersion forces. The rev-vdW-DF2 value comes from single points in VASP on r²SCAN's structures and spins, at each charge within 0.5 eV of the lowest in r²SCAN. HSE06's and rev-vdW-DF2's formation energies haven't been checked against measurements.", "r²SCAN": {"program": "VASP, shifted towards our DFT code", "charge": 3, "energy_eV": 1.28}, "HSE06": {"program": "our DFT code", "charge": 3, "energy_eV": 0.94, "by_charge_with_fermi_level_at_valence_band_top_eV": {"+3": -8.2, "+1": 0.26, "−1": 8.92, "−3": 19.37}}, "rev-vdW-DF2": {"program": "VASP, shifted towards our DFT code", "charge": 3, "energy_eV": 1.46}, "agreement": {"on_the_sign": "they agree", "spread_eV": 0.52, "spread_as_percent_of_the_mean_size": 42}}, "explaining_quantities": {"about": "These are for the first supercell, and the charges that came out stable, except those whose energy is only an estimate. Each functional relaxes from the last one's structure, and stops once it's predicted to gain under 8 meV more (16 in r²SCAN, after its first step), so distances may be a few hundredths of an Å off its own minimum, or still the last one's. One k-point can split bonds that should be equal, by as much as 6% for a soft centre in a narrow gap, and so a splitting of that size doesn't show a real distortion. A guest's move off its site may be false too. Orbitals are Kohn–Sham ones at the supercell's one k-point, which misses the band edges, and count from that functional's own valence-band top with no correction for the cell's charge, so they aren't transition levels. The nearest atoms needn't all be bonded.", "host_band_edges_on_r²SCAN's_structure_with_the_mean_potentials_aligned": {"r²SCAN": {"valence_band_top_eV": 0.0, "conduction_band_bottom_eV": 4.9}, "HSE06": {"valence_band_top_eV": -0.73, "conduction_band_bottom_eV": 5.36}}, "host_static_permittivity_in_r²SCAN_principal_values": [19.2, 22.0, 23.7], "r²SCAN": {"moments_and_shares": "within VASP's atomic spheres", "by_charge": {"+3": {"nearest_atoms_Å": {"O": [1.45, 1.49, 1.49, 1.51]}, "largest_move_of_a_host_atom_Å": 0.71, "the_cell's_moment_μB": 0, "highest_filled_orbital": {"eV": -0.12, "percent_on_the_guest": 0}, "lowest_empty_orbital": {"eV": 4.75, "percent_on_the_guest": 0}}, "+1": {"nearest_atoms_Å": {"O": [1.44, 1.53], "Hf": [2.19]}, "largest_move_of_a_host_atom_Å": 1.04, "the_cell's_moment_μB": 0, "highest_filled_orbital": {"eV": 2.44, "percent_on_the_guest": 25}, "lowest_empty_orbital": {"eV": 4.9, "percent_on_the_guest": 0}}, "-1": {"nearest_atoms_Å": {"O": [1.49, 1.57, 2.4], "Hf": [2.37]}, "largest_move_of_a_host_atom_Å": 0.48, "the_cell's_moment_μB": 0, "highest_filled_orbital": {"eV": 2.73, "percent_on_the_guest": 24}, "lowest_empty_orbital": {"eV": 4.98, "percent_on_the_guest": 0}}, "-3": {"nearest_atoms_Å": {"O": [1.47], "Hf": [2.17, 2.18, 2.21]}, "largest_move_of_a_host_atom_Å": 1.08, "the_cell's_moment_μB": 0, "highest_filled_orbital": {"eV": 2.99, "percent_on_the_guest": 23}, "lowest_empty_orbital": {"eV": 5.01, "percent_on_the_guest": 0}}}}, "HSE06": {"moments_and_shares": "Hirshfeld's and Voronoi's, in our DFT code", "by_charge": {"+3": {"nearest_atoms_Å": {"O": [1.44, 1.48, 1.48, 1.5]}, "largest_move_of_a_host_atom_Å": 0.72, "the_cell's_moment_μB": 0, "highest_filled_orbital": {"eV": -0.13, "percent_on_the_guest": 0}, "lowest_empty_orbital": {"eV": 5.91, "percent_on_the_guest": 1}}, "+1": {"nearest_atoms_Å": {"O": [1.44, 1.53], "Hf": [2.2]}, "largest_move_of_a_host_atom_Å": 1.04, "the_cell's_moment_μB": 0, "highest_filled_orbital": {"eV": 2.81, "percent_on_the_guest": 37}, "lowest_empty_orbital": {"eV": 6.07, "percent_on_the_guest": 2}}, "-1": {"nearest_atoms_Å": {"O": [1.49, 1.57, 2.39], "Hf": [2.37]}, "largest_move_of_a_host_atom_Å": 0.49, "the_cell's_moment_μB": 0, "highest_filled_orbital": {"eV": 3.21, "percent_on_the_guest": 34}, "lowest_empty_orbital": {"eV": 6.16, "percent_on_the_guest": 0}}, "-3": {"nearest_atoms_Å": {"O": [1.47], "Hf": [2.16, 2.18, 2.21]}, "largest_move_of_a_host_atom_Å": 1.08, "the_cell's_moment_μB": 0, "highest_filled_orbital": {"eV": 3.39, "percent_on_the_guest": 37}, "lowest_empty_orbital": {"eV": 6.18, "percent_on_the_guest": 2}}}}, "DD-RSH-CAM": {"moments_and_shares": "Hirshfeld's and Voronoi's, in our DFT code", "by_charge": {"+3": {"nearest_atoms_Å": {"O": [1.43, 1.47, 1.47, 1.48]}, "largest_move_of_a_host_atom_Å": 0.73, "the_cell's_moment_μB": 0, "highest_filled_orbital": {"eV": -0.13, "percent_on_the_guest": 0}, "lowest_empty_orbital": {"eV": 6.95, "percent_on_the_guest": 1}}, "+1": {"nearest_atoms_Å": {"O": [1.43, 1.52], "Hf": [2.21]}, "largest_move_of_a_host_atom_Å": 1.04, "the_cell's_moment_μB": 0, "highest_filled_orbital": {"eV": 3.16, "percent_on_the_guest": 38}, "lowest_empty_orbital": {"eV": 7.08, "percent_on_the_guest": 2}}, "-1": {"nearest_atoms_Å": {"O": [1.48, 1.56, 2.39], "Hf": [2.37]}, "largest_move_of_a_host_atom_Å": 0.49, "the_cell's_moment_μB": 0, "highest_filled_orbital": {"eV": 3.6, "percent_on_the_guest": 34}, "lowest_empty_orbital": {"eV": 7.19, "percent_on_the_guest": 0}}, "-3": {"nearest_atoms_Å": {"O": [1.46], "Hf": [2.17, 2.18, 2.22]}, "largest_move_of_a_host_atom_Å": 1.08, "the_cell's_moment_μB": 0, "highest_filled_orbital": {"eV": 3.75, "percent_on_the_guest": 38}, "lowest_empty_orbital": {"eV": 7.2, "percent_on_the_guest": 2}}}}}, "structure": {"host": {"relaxed_in": "r²SCAN", "relaxed_by": "our DFT code", "cell": {"a": 5.246, "b": 5.03, "c": 5.059}, "sites": [["Hf", "4a", 0.0325, 0.2329, 0], ["O", "4a", 0.1329, 0.4299, 0.3604], ["O", "4a", 0.2322, 0.9611, 0.75]], "starting_structure": "a calculated one from the Materials Project"}, "defect_in_r²SCAN": {"supercell_vectors_Å": [[10.492, 0.0, 0.0], [5.246, -10.06, 0.0], [5.246, 0.0, -10.118]], "the_16_nearest_atoms_from_the_guest_by_charge_Å": {"+3": [["O", -1.3, -0.6, -0.22], ["O", 0.32, 0.73, 1.26], ["O", 0.29, 1.11, -0.95], ["O", 0.96, -1.14, -0.22], ["Hf", 2.35, 0.28, 0.49], ["Hf", -1.06, 0.33, -2.38], ["Hf", -0.68, -2.56, 0.46], ["O", -0.17, -1.57, 2.31], ["Hf", -0.71, 2.69, 0.38], ["O", -2.24, 1.61, -0.95], ["O", -2.06, 1.64, 1.63], ["Hf", -1.04, 0.2, 2.91], ["O", -0.1, -1.4, -2.87], ["Hf", -3.31, 0.33, 0.38], ["O", 2.58, -0.74, 2.24], ["O", -2.73, -0.75, 2.15]], "+1": [["O", 0.9, -0.12, 1.12], ["O", -1.21, -0.91, 0.24], ["O", -0.65, 1.38, -0.29], ["Hf", 0.69, 0.54, -2.01], ["Hf", 0.38, -2.24, 1.04], ["Hf", -2.41, 0.66, 0.97], ["O", 1.91, 1.85, -0.42], ["O", -0.27, -1.13, -2.49], ["O", -0.92, 1.58, 2.17], ["Hf", 0.37, 2.92, 0.9], ["Hf", 2.98, 0.65, 0.96], ["O", -0.16, -1.28, 2.96], ["Hf", -1.96, -2.13, -1.7], ["O", 2.44, -0.43, -2.4], ["Hf", 0.71, 0.53, 3.35], ["O", -0.92, 1.61, -2.94]], "-1": [["O", -0.84, 0.86, -0.88], ["O", 0.89, -0.85, -0.97], ["Hf", 0.18, 2.35, 0.24], ["O", 1.38, -1.37, 1.41], ["Hf", -0.23, -0.24, 2.46], ["Hf", -2.47, -0.33, 0.13], ["Hf", -0.01, -2.52, 0.16], ["O", -1.54, -1.62, -1.27], ["O", 1.98, 1.62, -0.61], ["Hf", 2.65, -0.15, 0.17], ["Hf", -0.34, -0.24, -2.64], ["O", -1.5, -1.88, 1.44], ["O", -1.99, 0.75, 1.86], ["O", 0.57, 1.64, 2.24], ["O", 0.63, 1.43, -3.2], ["O", -3.41, 1.4, -0.62]], "-3": [["O", 0.55, -0.63, 1.21], ["Hf", 1.06, 1.53, 1.1], ["Hf", -1.54, 1.15, -1.02], ["Hf", 0.72, -1.18, -1.73], ["Hf", -1.51, -1.22, 1.09], ["O", -0.91, -0.13, -2.5], ["O", -0.46, -2.64, -0.27], ["O", -2.64, 0.43, 0.56], ["O", -0.52, 2.73, -0.2], ["O", 2.84, 0.58, 0.34], ["O", 1.74, 0.46, -2.38], ["O", 2.14, -2.09, -0.32], ["O", -1.15, -0.21, 3.01], ["O", -0.36, 2.51, 2.33], ["O", 1.59, 0.68, 3.03], ["O", -0.41, -2.66, 2.34]]}}}, "notes": {"on all the methods": ["Charges from +3 to −3 were calculated, in a supercell of 96 atoms whose images lie 10.5 Å apart. There, at one mean-value k-point, away from Γ, VASP relaxed 103 defect structures with PBEsol, and then, with r²SCAN, the best at each charge that the defect held. A relaxation stops, often at its first step in the second functional, once it is predicted to gain under 4 meV more in the first or 8 meV in the second (16 after its first step), and that gain is counted. One that runs out of steps may have up to 50 meV left. The size correction (after Kumagai and Oba) uses a static permittivity of 19 to 24 by axis. Of the structures in PBEsol, 60 began from random places, at charges of +3, +2, +1, 0 and −1, and one of these came to no usable end. Where PBEsol left other forms near the best there, the lowest few were relaxed in r²SCAN too. Last, seven in PBEsol began from the best structure of a nearby charge. That stage, with its finds carried to nearby charges, lowered the first supercell's own state by 0.17 eV at +3. Since the first supercell's size can decide between close structures, two more of them, at charges of +3 and +1, were relaxed in r²SCAN in a larger one too. No clearly lower state came of that. After all that, four more structures were supplied, since other runs of ours suggested a lower state or a further stable charge. At −3 there was one that we had relaxed from the same defect's structure in a like crystal. At −2 there was one that we had relaxed from the structure that was supplied at the next charge. At −2 and −3 there were two that we had reached by relaxations, at this charge or others, from a starting structure with the guest in a host atom's place and that atom beside it. Each was relaxed in r²SCAN in the first supercell and, if it was sound there, in the larger one, which decides. At −2 and −3 it gave the only state that the defect holds by itself in r²SCAN. This study's search in PBEsol hadn't reached −2 and −3. Each form that we had reached so was also tried in PBEsol at any nearby charge where it seemed promising, and only the best were supplied.", "But for what was supplied, only its likeliest places and some random ones were calculated, so a lower one may have been missed.", "A guest that takes a host atom's site, and leaves that atom between the others, can count as this defect too, but the search often misses such forms. The values aren't compared with those of the two as separate defects, which may cost less.", "Only the nearest neighbours are listed, so longer bonds may be left out.", "Every value leaves out spin–orbit coupling, which in r²SCAN narrows the host's gap by 0.05 eV (1%).", "The host was relaxed with its symmetry kept. On a coarser k-mesh that both codes took, VASP's gap with the supercell's PAW files differs from our DFT code's in HSE06 by −0.092 eV (−1.5%), and in DD-RSH-CAM by −0.169 eV (−2.4%). The conduction-band bottom is set by our DFT code's gap, so depths below it from VASP's cells would change by as much against VASP's own.", "DD-RSH-CAM's share of exact exchange comes from the electronic permittivity in r²SCAN, and wasn't made self-consistent. Fitted to the screening in the random-phase approximation on r²SCAN's bands, its inverse range is 1.53 Å⁻¹.", "The search can still miss a lower structure. In 91 settled defects of a random sample, twelve further random starting structures at each charge that they held lowered the least energy at some Fermi level by over 0.1 eV in 11, in r²SCAN's first supercell. The median of those falls was 0.4 eV (17% of the gap), and the largest 1.9 eV. Counting unstable charges too, 27 of 424 states fell by over 0.1 eV. This record's values include no such further random structures.", "At a charge of +3, the stage with random starts replaced the search's earlier state, for a gain of under 0.5 eV. That earlier state may not have gone on to any larger supercell or hybrid, where it could be the lower. ", "To scale any error here, 0.1 eV is 1.6% of this crystal's gap in HSE06. The tests and other runs of ours that the methods' notes cite mostly used earlier builds of the programs."], "on r²SCAN": ["Aligned by the mean electrostatic potential, HSE06's valence-band top lies 0.73 eV below r²SCAN's, and its conduction-band bottom 0.46 eV above r²SCAN's, whose gap is 4.90 eV with the supercell's settings. Unless it is said below, a deep level stays put while those edges move, so its depth changes by that edge's shift.", "With r²SCAN, VASP also relaxed the states that are stable or nearly so in a larger supercell, of 192 atoms whose images lie 14.3 Å apart, and corrected them likewise. That changed their energies by +0.15 eV at +3, +0.05 eV at +2, −0.02 eV at +1, +0.01 eV at 0, −0.01 eV at −1, −0.04 eV at −2 and −0.11 eV at −3. The results include those changes, while the structures and the relaxation that follows a capture are the first cell's. Any other charge takes the change of the nearest one that was repeated. Counting from the valence-band top, the first cell alone gave (+3/+1) at 4.16 eV; (+1/−1) at 4.23 eV; (−1/−3) at 5.09 eV. A still larger cell might move the formation energy by up to as much again, either way.", "The level (+3/+1) takes more than one electron at once (negative U), and there the charge +2 lies 0.29 eV higher. The level (+1/−1) takes more than one electron at once (negative U), and there the charge 0 lies 0.13 eV higher. The level (−1/−3) takes more than one electron at once (negative U), and there the charge −2 lies 0.19 eV higher.", "At a charge of +3, it has 4 O at 1.45 to 1.51 Å, and one O atom has moved 0.7 Å towards it. At a charge of −1, it has 2 O at 1.49 to 1.57 Å. At a charge of −3, it has 1 O at 1.47 Å, and one O atom has moved 1.1 Å away from it.", "From its element at 0 K, whatever else that would form, it costs 0.17 eV less.", "At a charge of +1 the defect can capture a hole from the valence-band top, which frees 3.79 eV. The atoms then move, by 6.5 amu^½ Å in mass-weighted distance, and give 1.51 eV to phonons, so the emission peaks at 2.28 eV. Of that relaxation, 0.31 eV is the correction for the cell's size, mostly for the ions' polarisation beyond it. The motion and its forces are only those within the cell. By the forces that set off that motion, the phonons' mean energy is 85 meV. That makes the band 0.84 eV wide at half its height in the cold, and 0.88 eV at 300 K. The two states' parabolas cross 0.87 eV up, which is the classical barrier to capture without light. Any error in HSE06's gap passes into these energies. This capture is at the level (+2/+1), 3.79 eV above the valence-band top and 2.29 eV below the conduction-band bottom. That isn't among the levels above, since the state at a charge of +2 misses being stable by 0.29 eV where it comes nearest. In that state, with one unpaired electron and 65% of the atoms' spin on one B and one Hf, it has 3 O at 1.42 to 1.47 Å. Stiff modes rule the phonons' mean energy, and far softer ones the atoms' motion, so that Huang–Rhys factor can't be trusted. The hole is taken from its band's edge, though by this method it first traps itself in this crystal, by 0.57 eV, which would lower the zero-phonon line by as much. In our tests of an earlier version of this method in GaN, emission peaks were 0.15 to 0.9 eV too low, or 4 to 26% of its gap.", "The study stops at a charge of −3, though the defect may have room for more electrons. So a level may be missing, and the formation energy too high where the Fermi level is high.", "O₂ is taken as no richer than at 1000 K and 1 bar, and all else is at 0 K. With the Fermi level less than 2.56 eV above the valence-band top its energy is below zero, so it would form until it had pushed the Fermi level back.", "HSE06 often makes so wide a gap too narrow, by a few tenths of an eV or, in the widest, by over 2 eV, so levels may lie further from one edge or both than is given, and one just inside the true gap may be missed. The edges' error also passes into the formation energies of charged states, and of those with a shallow or localised carrier.", "The chemical potentials rest on energies at 0 K in r²SCAN, by our DFT code, of the elements, the host and any competing phases, each relaxed within its symmetry and searched for lower magnetic states in small cells. Those phases were picked from lists of known and predicted crystals by earlier calculations and learned potentials' estimates, so one may have been missed. Unmeasured cells that seem to be only the host with a little of the guest weren't counted."], "on HSE06": ["Our DFT code then relaxed the perfect cell and nine of the defect's structures in HSE06, on the same lattice. The perfect cell's atoms moved by up to 0.01 Å, which gained 0.01 eV, and the defect's structures were given the same moves beforehand. The valence-band top and the gap of 6.09 eV are HSE06's by our DFT code for the crystal's own cell, whose atoms were relaxed likewise, but on a k-mesh and with its symmetry kept. That widened the gap by 0.01 eV.", "At each structure's end our DFT code searched for a lower electronic state, with the net spin free. The atoms were held in that search, so it can miss a state that is lower only once they have moved. For the states that count it found none more than 0.03 eV lower.", "Last, this hybrid relaxed the defect straight from each supplied structure. At −2 and −3 that gave the state that counts, whose gain on relaxing is from there.", "With r²SCAN, VASP also relaxed the states that are stable or nearly so in a larger supercell, of 192 atoms whose images lie 14.3 Å apart, and corrected them likewise. That changed their energies by +0.15 eV at +3, +0.05 eV at +2, −0.02 eV at +1, +0.01 eV at 0, −0.01 eV at −1, −0.04 eV at −2 and −0.11 eV at −3. HSE06 wasn't run in that cell, and its energies at those charges are given the same changes. Any other charge takes the change of the nearest one that was repeated.", "As the Fermi level rises through the gap, the defect's charge goes from +3 to +1, then −1, then −3. (+3/+1) lies 4.23 eV above the valence-band top and 1.86 eV below the conduction-band bottom. It takes more than one electron at once (negative U), and there the charge +2 lies 0.41 eV higher. (+1/−1) lies 4.33 eV above the valence-band top and 1.76 eV below the conduction-band bottom. It takes more than one electron at once (negative U), and there the charge 0 lies 0.19 eV higher. (−1/−3) lies 5.22 eV above the valence-band top and 0.87 eV below the conduction-band bottom. It takes more than one electron at once (negative U), and there the charge −2 lies 0.25 eV higher.", "Counting from the valence-band top, the study from r²SCAN's energies, in HSE06's gap of 6.08 eV on r²SCAN's structure, has (+3/+1) at 4.08 eV; (+1/−1) at 4.23 eV; (−1/−3) at 5.05 eV.", "At a charge of +3, it has 4 O at 1.44 to 1.50 Å, and one O atom has moved 0.7 Å towards it. At a charge of −1, it has 2 O at 1.49 to 1.57 Å. At a charge of −3, it has 1 O at 1.47 Å, and one O atom has moved 1.1 Å away from it.", "The defect's own relaxation in HSE06 gained 0.03 eV at +3, 0.02 eV at +2, 0.02 eV at +1, 0.01 eV at 0, 0.02 eV at −1, 0.02 eV at −2 and 0.01 eV at −3.", "The following capture's numbers are only for information, and aren't settled, since one of its two states isn't counted as stable. At a charge of +1 the defect can capture a hole from the valence-band top, which frees 3.82 eV. Of that relaxation, 0.33 eV is the correction for the cell's size, mostly for the ions' polarisation beyond it. The motion and its forces are only those within the cell. By the forces that set off that motion, the phonons' mean energy is 89 meV, and so the Huang–Rhys factor is 17. That makes the band 0.88 eV wide at half its height in the cold, and 0.90 eV at 300 K. The two states' parabolas cross 0.84 eV up, which is the classical barrier to capture without light. Any error in HSE06's gap passes into these energies. This capture is at the level (+2/+1), 3.82 eV above the valence-band top and 2.27 eV below the conduction-band bottom. That isn't among the levels above, since the state at a charge of +2 misses being stable by 0.41 eV where it comes nearest. In that state, with one unpaired electron and 54% of the atoms' spin on one B and one Hf, it has 3 O at 1.42 to 1.46 Å.", "The study stops at a charge of −3, though the defect may have room for more electrons. So a level may be missing where the Fermi level is high.", "HSE06 often makes so wide a gap too narrow, by a few tenths of an eV or, in the widest, by over 2 eV, so levels may lie further from one edge or both than is given, and one just inside the true gap may be missed."], "on DD-RSH-CAM": ["Our DFT code then relaxed the perfect cell and nine of the defect's structures in DD-RSH-CAM, on the same lattice. The perfect cell's atoms moved by up to 0.01 Å, which gained 0.03 eV, and the defect's structures were given the same moves beforehand. The valence-band top and the gap of 7.12 eV are DD-RSH-CAM's by our DFT code for the crystal's own cell, whose atoms were relaxed likewise, but on a k-mesh and with its symmetry kept. That widened the gap by 0.03 eV. DD-RSH-CAM's share of exact exchange falls from 100% at short range to 21% at long range, which is the inverse of the crystal's electronic permittivity, and is half way between at 0.3 Å. Where a band edge is made of d levels whose shell isn't full, DD-RSH-CAM's gap can be far too wide: by 1 to 3 eV in the monoxides from MnO to NiO (Liu et al., 2020, J. Phys.: Condens. Matter 32, 015502). In our tests it is 0.7 eV too wide in TiO₂, whose shell is empty, and in LiCoO₂, whose cobalt has no moment, it is 6.5 eV where HSE06 gives 4.2.", "At each structure's end our DFT code searched for a lower electronic state, with the net spin free. The atoms were held in that search, so it can miss a state that is lower only once they have moved. For the states that count it found none more than 0.03 eV lower.", "Last, this hybrid relaxed the defect straight from each supplied structure. At −2 and −3 that gave the state that counts, whose gain on relaxing is from there.", "With r²SCAN, VASP also relaxed the states that are stable or nearly so in a larger supercell, of 192 atoms whose images lie 14.3 Å apart, and corrected them likewise. That changed their energies by +0.15 eV at +3, +0.05 eV at +2, −0.02 eV at +1, +0.01 eV at 0, −0.01 eV at −1, −0.04 eV at −2 and −0.11 eV at −3. DD-RSH-CAM wasn't run in that cell, and its energies at those charges are given the same changes. Any other charge takes the change of the nearest one that was repeated.", "As the Fermi level rises through the gap, the defect's charge goes from +3 to +1, then −1, then −3. (+3/+1) lies 4.97 eV above the valence-band top and 2.15 eV below the conduction-band bottom. It takes more than one electron at once (negative U), and there the charge +2 lies 0.37 eV higher. (+1/−1) lies 5.04 eV above the valence-band top and 2.08 eV below the conduction-band bottom. It takes more than one electron at once (negative U), and there the charge 0 lies 0.16 eV higher. (−1/−3) lies 5.92 eV above the valence-band top and 1.20 eV below the conduction-band bottom. It takes more than one electron at once (negative U), and there the charge −2 lies 0.29 eV higher.", "Counting from the valence-band top, the study from r²SCAN's energies, in HSE06's gap of 6.1 eV, has (+3/+1) at 4.08 eV; (+1/−1) at 4.23 eV; (−1/−3) at 5.05 eV. That puts (+3/+1) 2.01 eV, (+1/−1) 1.85 eV and (−1/−3) 1.04 eV below HSE06's conduction-band bottom.", "At a charge of +3, it has 4 O at 1.43 to 1.48 Å, and one O atom has moved 0.7 Å towards it. At a charge of −1, it has 2 O at 1.48 to 1.56 Å. At a charge of −3, it has 1 O at 1.46 Å, and one O atom has moved 1.1 Å away from it.", "The defect's own relaxation in DD-RSH-CAM gained 0.05 eV at +3, 0.04 eV at +2, 0.03 eV at +1, 0.04 eV at 0, 0.03 eV at −1, 0.03 eV at −2 and 0.01 eV at −3.", "The following capture's numbers are only for information, and aren't settled, since one of its two states isn't counted as stable. At a charge of +1 the defect can capture a hole from the valence-band top, which frees 4.61 eV. Of that relaxation, 0.34 eV is the correction for the cell's size, mostly for the ions' polarisation beyond it. The motion and its forces are only those within the cell. By the forces that set off that motion, the phonons' mean energy is 90 meV, and so the Huang–Rhys factor is 18. That makes the band 0.91 eV wide at half its height in the cold, and 0.94 eV at 300 K. The two states' parabolas cross 1.3 eV up, which is the classical barrier to capture without light. Any error in DD-RSH-CAM's gap passes into these energies. This capture is at the level (+2/+1), 4.61 eV above the valence-band top and 2.52 eV below the conduction-band bottom. That isn't among the levels above, since the state at a charge of +2 misses being stable by 0.37 eV where it comes nearest. In that state, with one unpaired electron and 53% of the atoms' spin on one B and one Hf, it has 3 O at 1.41 to 1.45 Å.", "The study stops at a charge of −3, though the defect may have room for more electrons. So a level may be missing where the Fermi level is high."]}, "run_times": ["HSE06 single point, with a search for lower states, in our DFT code, 2 runs (96 to 97 atoms): 19 s each on one H200.", "HSE06 relaxation, with a search for lower states, in our DFT code, 6 runs (96 to 97 atoms): 15 to 31 s each on one H200.", "HSE06 band edges of the host in our DFT code (12 atoms): 23 s on 16 vCPUs (AMD EPYC).", "HSE06 relaxation of the host's own cell in our DFT code (12 atoms): 108 s on 8 vCPUs (Intel Xeon).", "HSE06 band edges of the host in our DFT code (12 atoms): 85 s on 8 vCPUs (Intel Xeon).", "DD-RSH-CAM single point, with a search for lower states, in our DFT code, 2 runs (96 to 97 atoms): 30 to 39 s each on one H200.", "DD-RSH-CAM relaxation, with a search for lower states, in our DFT code, 6 runs (96 to 97 atoms): 25 to 50 s each on one H200.", "DD-RSH-CAM band edges of the host in our DFT code (12 atoms): 36 s on 16 vCPUs (AMD EPYC).", "DD-RSH-CAM relaxation of the host's own cell in our DFT code (12 atoms): 129 s on 8 vCPUs (AMD EPYC).", "DD-RSH-CAM band edges of the host in our DFT code (12 atoms): 186 s on 8 vCPUs (Intel Xeon).", "HSE06 relaxation, with a search for lower states, in our DFT code, 4 runs (97 atoms): 25 to 41 s each on one H100.", "HSE06 relaxation, with a search for lower states, in our DFT code (97 atoms): 1,628 s on 8 vCPUs (Intel Xeon).", "DD-RSH-CAM relaxation, with a search for lower states, in our DFT code, 4 runs (97 atoms): 42 to 67 s each on one H100.", "DD-RSH-CAM relaxation, with a search for lower states, in our DFT code (97 atoms): 3,859 s on 8 vCPUs (Intel Xeon).", "HSE06 single point of a reference in our DFT code (12 atoms): 20 s on 8 vCPUs (AMD EPYC).", "r²SCAN single point, with a search for lower states, in our DFT code, 5 runs (96 to 97 atoms): 76 to 250 s each on 8 vCPUs (AMD EPYC, Intel Xeon).", "r²SCAN single point of a reference in our DFT code (12 atoms): 4 s on 8 vCPUs (AMD EPYC).", "G₀W₀ of the host in our DFT code (12 atoms): 14 s on 16 vCPUs (AMD EPYC).", "G₀W₀ of a doped supercell in our DFT code, 2 runs (97 atoms): 109 to 120 s each on 16 vCPUs (AMD EPYC)."]}